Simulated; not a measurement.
{"formula": "Pb5I2F8", "space_group": "R3m", "property": "refractive index and optical absorption", "method": {"name": "r²SCAN+rVV10 by independent particles, moved to HSE06's gap, without excitons, local fields, phonons or spin–orbit coupling", "program": "dft", "known_error": "In our tests on 54 crystals with direct gaps over 1.2 eV, it missed the refractive index measured below the gap by 3% on average, while Abbe numbers were about a quarter too high, and absorption near the edge was often only half the measured."}, "notes": ["If p, d or f levels of Pb and I form a band edge, spin–orbit coupling mixes them, which can brighten a weak or forbidden transition, though not one that parity forbids.", "The onsets share the error of HSE06's gap. In our tests on ten halides of Tl or Pb, HSE06 without spin–orbit coupling missed the measured gap by 0.3 eV on average, either way.", "In our tests on five halides of Tl or Pb, HSE06's gap with the coupling was 0.4 to 1.0 eV narrower than the measured one.", "Coordinates of k are in the reciprocal axes of the conventional cell.", "The remaining notes are on the crystal's structure and ground state.", "Without spin–orbit coupling, the gap in r²SCAN+rVV10 of a halide of Tl or Pb is typically about 10% too narrow.", "With spin–orbit coupling a gap in r²SCAN+rVV10 is usually too narrow, so it needn't be nearer the real one than the gap without."], "caution": "Some of these results are doubtful; see the notes after them.", "structure": {"cell": {"a": 4.266, "c": 56.711}, "sites": [["Pb", "3a", 0, 0, 0], ["Pb", "3a", 0, 0, 0.0868], ["Pb", "3a", 0, 0, 0.2721], ["Pb", "3a", 0, 0, 0.4694], ["Pb", "3a", 0, 0, 0.5562], ["I", "3a", 0, 0, 0.7072], ["I", "3a", 0, 0, 0.8431], ["F", "3a", 0, 0, 0.1287], ["F", "3a", 0, 0, 0.2283], ["F", "3a", 0, 0, 0.3233], ["F", "3a", 0, 0, 0.4242], ["F", "3a", 0, 0, 0.5985], ["F", "3a", 0, 0, 0.7753], ["F", "3a", 0, 0, 0.9096], ["F", "3a", 0, 0, 0.9601]], "relaxed_in": "r²SCAN+rVV10", "starting_structure": "a calculated one from the Materials Project"}, "values": {"refractive_index_at_long_wavelengths": 2.12, "electronic_permittivity": 4.51, "refractive_index_at_589_nm": 2.2, "refractive_index_at_589_nm_by_polarisation": {"across c": 2.16, "along c": 2.27}, "birefringence_at_long_wavelengths": 0.093, "birefringence_at_589_nm": 0.107, "abbe_number": 20, "onset_of_direct_absorption_at_1_per_μm_eV": 4.52, "onset_above_band_gap_eV": 0.79, "onset_of_direct_absorption_at_10_per_μm_eV": 4.58, "direct_absorption_at_589_nm_per_μm": 0, "efficiency_of_an_ideal_solar_cell_0.5_μm_thick_by_direct_absorption_percent": 0.0}, "ground_state": {"method": "r²SCAN+rVV10", "program": "dft", "energy_above_hull_meV_per_atom": 48, "magnetic_order": "none"}, "notes_on_the_results": {"notes": ["Every transition is moved up by 0.61 eV, which makes the least direct gap 4.27 eV, as in HSE06. The band gap in HSE06 is 3.73 eV, and without phonons nothing is absorbed between the two.", "The transition across r²SCAN+rVV10's least direct gap, at a point near k = (0, 0.33, 0.17), is weak: its Kane energy 2|p|²/m is 0.05 eV, as a mean over polarisations (0.07 across c and 0.00 along c). The first transition at that point whose mean Kane energy is 1 eV or more lies 0.32 eV higher.", "The polarisations' onsets lie close together: their spread, from where one reaches 1 per μm to where all do, is 0.03 eV.", "Up to 11 eV, the mean ε₂, smoothed, has peaks of 7.2 at 5.3 eV, 8.2 at 6.8 eV and 4.5 at 9.2 eV.", "Spin–orbit coupling, which is left out, narrows the least direct gap by 0.71 eV, and may move the onsets by as much. A solar cell's efficiency could be far from this one.", "The remaining notes are on the crystal's structure and ground state.", "The crystal's strongest bonds, judged by their lengths, formed layers before its relaxation, and now form a three-dimensional network."]}, "run_times": {"this_property": ["HSE06 single point with band energies (15 atoms, 25 k-points, bands at 5 k-points): 36 s on 16 vCPUs (AMD EPYC).", "r²SCAN+rVV10 single point with independent-particle optics, 2 runs (15 atoms, 64 k-points): 46 s (1 k-point for the optics, 31 empty bands) and 7.3 min (58 empty bands) on 4 vCPUs (AMD EPYC).", "Together these used 42 vCPU-minutes."]}}